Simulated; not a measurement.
{"formula": "LaPdGa3", "space_group": "I-4m2", "property": "Bader charges", "method": {"name": "r²SCAN, with Bader's analysis of the density", "program": "our DFT code", "known_error": "In our tests on over 100 crystals, our DFT code's and VASP's mean charges of an element differed by 0.01 e in the median, and by about 0.3 e at most, in perchlorates, where our DFT code's match a calculation with all the electrons."}, "notes": ["Sites are numbered by element in the order of the structure's list, and are given only where an element's atoms differ by 0.05 e or more.", "A Bader charge is not an oxidation state: in a salt it's usually smaller, and in an alloy it also counts how the atoms share the space.", "Our own script averages the atoms' charges, and gives any maximum of the density on a bond between two like atoms of a non-metal or metalloid to those atoms.", "Electrons between the atoms, as in an electride, count as an atom's unless the density has a maximum there."], "structure": {"cell": {"a": 4.304, "c": 10.622}, "sites": [["La", "2a", 0, 0, 0], ["Pd", "2c", 0, 0.5, 0.25], ["Ga", "2d", 0, 0.5, 0.75], ["Ga", "4e", 0, 0, 0.3813]], "relaxed_in": "r²SCAN", "starting_structure": "a calculated one from the Materials Project"}, "values": {"mean_charges_e": {"La": 1.51, "Pd": -0.86, "Ga": -0.21}, "charges_of_unlike_sites_e": {"Ga1": -0.12, "Ga2": -0.26}, "mean_basin_volumes_Å3": {"La": 22.5, "Pd": 21.5, "Ga": 18.1}}, "ground_state": {"method": "r²SCAN", "program": "our DFT code", "energy_above_hull_meV_per_atom": 47, "magnetic_order": "none"}, "notes_on_the_results": {"notes": ["The remaining notes are on the crystal's structure and ground state.", "The crystal lies 47 meV per atom above another structure of this formula, one built by analogy in space group Cmcm."]}, "run_times": {"this_property": ["Our DFT code, r²SCAN single point with Bader charges (5 atoms, 864 k-points): 13 s on 4 vCPUs (AMD EPYC)."]}}